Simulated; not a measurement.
{"material": "amorphous Sn₇₅W₁₅In₁₀ oxide", "nominal_atomic_percent": {"In": 3.23, "O": 67.74, "Sn": 24.19, "W": 4.84}, "how_its_cells_were_made": "The learned potential PET-MAD-S 1.6 cooled 6 melts of about 101 atoms (starting temperature 3100 to 3800 K) at 69 to 84 K/ps, with its pressure corrected to DFT's, to 45% of their starting temperature, and then to 300 K in a few ps. VASP, in r²SCAN+rVV10 without spin, then relaxed each glass's atoms and volume at 0 K. Springs kept the hot anions from pairing. So fast a quench leaves more disorder than a real glass has, and the composition may really crystallise or unmix.", "cell": "Number 6 of 6. One cell's values scatter about the glass's.", "atoms_in_the_cell": {"In": 4, "O": 69, "Sn": 24, "W": 5}, "structure": {"method": "A learned potential's quench, last relaxed in r²SCAN+rVV10 by our DFT code.", "cubic_cell_side_angstrom": 10.916, "positions_angstrom": {"In": [[9.09, 5.42, 2.4], [4.6, 5.06, 8.02], [10.24, 6.77, 5.33], [4.3, 9.75, 0.74]], "O": [[5.19, 0.17, 6.61], [3.47, 3.16, 2.74], [10.49, 10.78, 2.26], [5.03, 1.87, 1.19], [9.72, 8.8, 4.76], [3.62, 8.39, 4.78], [0.43, 4.0, 9.28], [9.13, 4.97, 4.66], [0.12, 6.96, 9.02], [3.16, 2.53, 5.23], [10.56, 6.84, 3.05], [10.43, 2.14, 1.27], [0.74, 10.72, 5.66], [9.73, 1.08, 7.12], [2.97, 6.51, 8.64], [8.36, 8.85, 2.33], [8.66, 7.16, 6.83], [9.03, 3.82, 7.82], [6.11, 9.53, 8.96], [7.42, 6.65, 0.92], [2.83, 5.29, 0.72], [10.41, 9.85, 8.69], [1.31, 9.0, 3.54], [10.23, 1.37, 4.55], [7.39, 2.89, 6.03], [7.64, 0.84, 1.67], [2.79, 0.21, 4.54], [6.26, 8.02, 3.74], [4.07, 3.62, 9.81], [5.46, 3.74, 4.59], [1.68, 7.54, 0.5], [7.16, 5.41, 3.17], [10.82, 5.4, 6.92], [2.86, 0.27, 1.58], [4.46, 6.03, 3.56], [2.15, 2.33, 10.87], [8.47, 10.35, 10.33], [1.18, 10.38, 10.65], [6.36, 9.38, 0.93], [6.89, 5.1, 8.32], [6.88, 3.2, 10.2], [5.5, 8.04, 6.89], [4.36, 7.61, 1.3], [3.58, 9.0, 9.84], [3.83, 0.89, 9.01], [0.8, 2.87, 5.94], [1.79, 5.3, 3.75], [2.62, 3.88, 7.88], [8.08, 7.57, 9.37], [1.34, 1.89, 3.15], [4.81, 10.16, 2.73], [1.37, 1.63, 8.27], [6.69, 5.71, 5.69], [3.91, 5.62, 6.08], [2.76, 9.6, 6.98], [5.68, 1.22, 4.02], [8.11, 0.01, 4.18], [8.35, 10.0, 7.2], [9.88, 1.8, 9.55], [7.81, 2.91, 3.34], [7.45, 1.13, 8.51], [1.13, 7.77, 5.92], [8.45, 3.86, 1.13], [5.22, 3.02, 7.49], [5.21, 6.2, 9.83], [10.85, 4.93, 1.26], [5.69, 4.59, 1.19], [10.04, 8.29, 0.64], [8.98, 5.21, 10.09]], "Sn": [[4.0, 1.08, 3.01], [7.25, 8.43, 7.75], [3.51, 7.02, 10.52], [1.4, 6.07, 1.97], [9.15, 1.35, 2.88], [5.83, 6.64, 2.25], [3.49, 4.43, 4.4], [10.07, 3.61, 10.83], [6.84, 2.68, 1.39], [5.19, 1.93, 5.79], [1.37, 5.52, 8.23], [6.9, 5.24, 10.41], [5.12, 7.08, 5.2], [3.9, 3.6, 0.87], [7.16, 3.04, 8.15], [8.04, 8.55, 0.28], [1.02, 0.8, 1.14], [0.42, 8.68, 10.09], [6.77, 9.97, 2.94], [4.42, 9.95, 8.04], [10.32, 8.86, 2.78], [9.51, 10.61, 5.63], [10.69, 2.75, 7.65], [9.21, 5.94, 8.28]], "W": [[2.8, 2.33, 9.12], [9.05, 0.25, 8.86], [2.1, 9.14, 5.27], [1.34, 1.47, 4.86], [7.34, 4.29, 4.79]]}}, "density": {"method": "The volume that VASP's r²SCAN+rVV10 gave after the learned potential's quench.", "known_error": "It was 4% from the measured density (root mean square) in 45 oxide glasses and dense films.", "g_per_cm3": 6.81}, "thermal_conductivity": {"method": "Calculated by the harmonic theory of Allen and Feldman, in r²SCAN+rVV10 without spin, by our plane-wave PAW DFT code. That relaxed the cell's atoms again at its volume, to 0.003 eV/Å, and found its force constants by perturbation theory, at 500 eV and Γ. They were interpolated to 4×4×4 wavevectors, with the long-ranged forces of the Born charges. A mode's diffusivity sums its couplings to the others by the heat flux, and we gave that sum's delta function a Gaussian's standard deviation of 1.1 meV, which is four spacings of the lower half of the modes. The modes have Bose–Einstein statistics, and the structure is frozen at every temperature. Anharmonicity, the long free paths of sound waves, any electrons' heat and a film's interfaces are left out.", "known_error": "It usually reads low, and it failed its check on films. For about 55 bulk oxide glasses at room temperature, it gave a median 0.8 of the measured value, and 0.65 to 1.1 for eight in ten. About a quarter of those were measured as diffusivities, which we multiplied by our own heat capacities. For 19 oxide and nitride films the median was 0.8 too, but that range was 0.5 to 1.6, and it predicted the changes between one laboratory's films no better than assuming none. In–Zn and In–Ga–Zn oxides read 0.45 to 0.75, and no oxide of Hf or Zr could be checked. Other temperatures are nearly unchecked, and the cold values can be much lower still, as Si₃N₄'s was at 100 K.", "at_300_k_w_per_m_k": 0.769, "along_x_y_and_z_at_300_k_w_per_m_k": [0.809, 0.757, 0.741], "by_temperature_w_per_m_k": {"100 K": 0.409, "150 K": 0.549, "200 K": 0.648, "250 K": 0.719, "300 K": 0.769, "400 K": 0.832, "500 K": 0.867, "600 K": 0.889}}, "dielectric_response": {"method": "Perturbation theory in r²SCAN+rVV10 by our DFT code, on a shifted 2×2×2 mesh, with the ions' part from the harmonic modes at Γ. One soft mode can dominate that part in a cell.", "known_error": "These weren't themselves checked against measurements. In 356 oxide cells both constants were a median 2% above those of a method in VASP, whose static constant erred by about 25% against measured oxides. That one was 1.6 to 1.8 times too high for five of nine films with much La or Zr, and only 0.4 to 0.6 of the four highest measured constants, those of Nb₂O₅, SrTa₂O₆, LaLuO₃ and a bismuth borate.", "electronic_dielectric_constant": 4.45, "static_dielectric_constant": 18.9, "mean_born_charges_e": {"In": 3.55, "O": -2.14, "Sn": 4.27, "W": 6.19}}, "run_times": ["r²SCAN+rVV10 relaxation, perturbation theory with a field and Allen–Feldman sums in our DFT code (102 atoms): 743 s on 16 vCPUs (AMD EPYC)."]}